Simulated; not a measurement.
{"material": "amorphous Si₇₀Al₃₀ oxynitride with 67% N", "nominal_atomic_percent": {"Al": 12.57, "N": 38.92, "O": 19.17, "Si": 29.34}, "how_its_cells_were_made": "The learned potential PET-MAD-S 1.6 cooled 6 melts of about 99 atoms (starting temperature 3700 to 4300 K) at 81 to 94 K/ps, with its pressure corrected to DFT's, to 45% of their starting temperature, and then to 300 K in a few ps. VASP, in r²SCAN+rVV10 without spin, then relaxed each glass's atoms and volume at 0 K. Springs kept the hot anions from pairing. So fast a quench leaves more disorder than a real glass has, and the composition may really crystallise or unmix.", "cells": 6, "density": {"method": "The volume that VASP's r²SCAN+rVV10 gave after the learned potential's quench.", "known_error": "It was 4% from the measured density (root mean square) in 45 oxide glasses and dense films.", "g_per_cm3": 2.95}, "thermal_conductivity": {"method": "Calculated by the harmonic theory of Allen and Feldman, in r²SCAN+rVV10 without spin, by our plane-wave PAW DFT code. That relaxed each cell's atoms again at its volume, to 0.003 eV/Å, and found its force constants by perturbation theory, at 500 eV and Γ. They were interpolated to 4×4×4 wavevectors, with the long-ranged forces of the Born charges. A mode's diffusivity sums its couplings to the others by the heat flux, and we gave that sum's delta function a Gaussian's standard deviation of 1.7 to 1.8 meV, which is four spacings of the lower half of the modes. The modes have Bose–Einstein statistics, and the structure is frozen at every temperature. Anharmonicity, the long free paths of sound waves, any electrons' heat and a film's interfaces are left out.", "known_error": "It usually reads low, and it failed its check on films. For about 55 bulk oxide glasses at room temperature, it gave a median 0.8 of the measured value, and 0.65 to 1.1 for eight in ten. About a quarter of those were measured as diffusivities, which we multiplied by our own heat capacities. For 19 oxide and nitride films the median was 0.8 too, but that range was 0.5 to 1.6, and it predicted the changes between one laboratory's films no better than assuming none. In–Zn and In–Ga–Zn oxides read 0.45 to 0.75, and no oxide of Hf or Zr could be checked. Other temperatures are nearly unchecked, and the cold values can be much lower still, as Si₃N₄'s was at 100 K.", "numerical_tests": "In tests on three to fourteen oxide cells each, other k-points, a higher cutoff or HSE06 moved the value at 300 K by under 2%. Twice the atoms moved Al₂O₃'s by 2%, and SiO₂'s by −1 ± 8%. VASP's force constants, with our own sum, agreed within 3% in two cells.", "cautions": ["Some of these results are doubtful; see the notes after them."], "at_300_k_w_per_m_k": 1.33, "its_standard_error_over_the_cells": 0.02, "by_cell_at_300_k_w_per_m_k": {"1": 1.36, "2": 1.36, "3": 1.28, "4": 1.39, "5": 1.3, "6": 1.33}, "thermal_diffusivity_at_300_k_mm2_per_s": 0.631, "by_temperature_w_per_m_k": {"100 K": 0.501, "150 K": 0.803, "200 K": 1.03, "250 K": 1.21, "300 K": 1.33, "400 K": 1.51, "500 K": 1.61, "600 K": 1.68}, "notes_on_the_results": {"cautions": ["In every cell, halving or doubling the Gaussian changes the value at 100 K by 12 to 17%."]}}, "minimum_thermal_conductivity": {"method": "Cahill and Pohl's formula, for comparison, with the speeds of sound from Voigt's averages of VASP's r²SCAN+rVV10 elastic constants. For those a learned potential proposed how the ions follow a strain.", "known_error": "For about 75 oxides and nitrides, the value at 300 K was a median 1.0 times the measured one, and 0.7 to 1.6 for eight in ten. Such cells' Young's moduli average about a fifth under the measured ones, so the speeds are probably a tenth low.", "longitudinal_and_transverse_speeds_km_per_s": [9.05, 5.2], "at_300_k_w_per_m_k": 1.5, "at_high_temperature_w_per_m_k": 2.1}, "thermodynamics": {"method": "Our harmonic sums over the same r²SCAN+rVV10 modes of our DFT code, at constant volume.", "known_error": "They weren't checked against measurements. They leave out anharmonicity, expansion, the glass transition and the configurational entropy.", "heat_capacity_j_per_g_k": {"100 K": 0.189, "150 K": 0.346, "200 K": 0.489, "250 K": 0.613, "300 K": 0.717, "400 K": 0.87, "500 K": 0.971, "600 K": 1.04}, "vibrational_entropy_at_300_k_j_per_k_and_mole_of_atoms": 11.3, "zero_point_energy_mev_per_atom": 105.0}, "vibrations": {"method": "Our sums over the same harmonic r²SCAN+rVV10 modes and Allen–Feldman diffusivities of our DFT code, with the cells pooled. A participation ratio is 1 where all atoms share a mode's energy equally.", "known_error": "They weren't checked against measurements. In four cells of various glasses, VASP's wavenumbers agreed within about 5 cm⁻¹ (root mean square). So small a cell describes the lowest band poorly, and overstates a localised mode's participation ratio.", "columns": ["per cent of the modes", "their mean diffusivity in mm²/s", "per cent of the conductivity at 300 K", "their mean participation ratio at Γ", "per cent of the infrared intensity at Γ, by the Born charges of every cell"], "by_wavenumber_per_cm": {"0 to 100": [1.2, 2.305, 7.6, 0.24, 0.1], "100 to 200": [8.7, 0.895, 20.4, 0.44, 0.9], "200 to 300": [12.8, 0.756, 23.6, 0.47, 2.1], "300 to 400": [13.8, 0.675, 20.3, 0.49, 3.7], "400 to 500": [11.4, 0.55, 11.9, 0.48, 7.3], "500 to 600": [9.1, 0.466, 6.7, 0.42, 6.2], "600 to 700": [9.2, 0.356, 4.3, 0.38, 9.7], "700 to 800": [8.2, 0.231, 2.0, 0.28, 16.3], "800 to 900": [7.7, 0.22, 1.4, 0.22, 18.9], "900 to 1000": [7.2, 0.217, 1.0, 0.18, 16.9], "1000 to 1100": [6.4, 0.244, 0.7, 0.16, 12.3], "1100 to 1200": [3.6, 0.219, 0.3, 0.09, 4.5], "1200 to 1300": [0.6, 0.06, 0.0, 0.02, 1.0]}}, "dielectric_response": {"method": "Perturbation theory in r²SCAN+rVV10 by our DFT code, on a shifted 2×2×2 mesh, with the ions' part from the harmonic modes at Γ. One soft mode can dominate that part in a cell, so these are medians over every cell.", "known_error": "These weren't themselves checked against measurements. In 356 oxide cells both constants were a median 2% above those of a method in VASP, whose static constant erred by about 25% against measured oxides. That one was 1.6 to 1.8 times too high for five of nine films with much La or Zr, and only 0.4 to 0.6 of the four highest measured constants, those of Nb₂O₅, SrTa₂O₆, LaLuO₃ and a bismuth borate.", "electronic_dielectric_constant": 3.56, "static_dielectric_constant": 8.22, "mean_born_charges_e": {"Al": 2.76, "N": -2.33, "O": -1.99, "Si": 3.23}}, "run_times": ["r²SCAN+rVV10 relaxation, perturbation theory with a field and Allen–Feldman sums in our DFT code, 6 runs (98 to 100 atoms): 338 to 373 s each on 16 vCPUs (AMD EPYC, Intel Xeon)."]}